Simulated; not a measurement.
{"formula": "CrRhO4", "space_group": "I4_1md", "property": "band gap", "method": {"name": "HSE06, without phonons or spin–orbit coupling", "program": "dft", "known_error": "In our tests HSE06 and r²SCAN disagreed on which magnets are half-metals, as on Co₂MnSi and Co₂FeSi, and we have no test of one spin's gap against measurement."}, "notes": ["HSE06 exaggerates a metal's splitting of the spins, and can make a half-metal of one that really has no such gap, or no moments.", "The calculation keeps the crystal's symmetry, so it could miss a gap that needs orbitals or charges to order, or atoms to pair.", "Spin–orbit coupling, which is left out, can open a gap in a partly filled 4d or 5d shell.", "An atomic sphere holds only a third to three quarters of a 4d or 5d ion's spin.", "The remaining notes are on the crystal's structure and ground state.", "r²SCAN+U can choose the wrong magnetic order, or give one to a crystal that really has none."], "caution": "The crystal's structure or ground state is in some doubt; see the notes after the results.", "values": {"band_gap_eV": 0.0, "gap_of_one_spin_eV": 3.41, "sizes_of_the_largest_moments_within_atomic_spheres_μB": {"Cr": 1.96, "Rh": 0.49, "O": 0.19}}, "structure": {"cell": {"a": 6.315, "c": 6.009}, "sites": [["Cr", "4a", 0, 0, 0], ["Rh", "4a", 0, 0, 0.4958], ["O", "8b", 0, 0.1935, 0.7538], ["O", "8b", 0, 0.1976, 0.242]], "relaxed_in": "r²SCAN+U (U = 1 eV on Cr)", "starting_structure": "a calculated one from the Alexandria database"}, "ground_state": {"method": "r²SCAN+U", "program": "dft", "energy_above_hull_meV_per_atom": 1, "band_gap_eV": 0.0, "magnetic_order": "ferrimagnetic"}, "notes_on_the_results": {"notes": ["It is a half-metal in HSE06: the minority spin has a gap of 3.41 eV, with the Fermi level about 1.1 eV above the gap's lower edge.", "In r²SCAN+U it is a half-metal too.", "The remaining notes are on the crystal's structure and ground state.", "The crystal comes out as a metal with its U, which suits insulators: a U favours moments, and an order of charges or orbitals that would open a gap can be missed.", "The ground state leaves out spin–orbit coupling, which is strong on Rh, and can change or remove the moments, and with them the order and any gap."]}, "run_times": {"this_property": ["HSE06 single point with band energies, 2 runs (12 atoms, 5×5×5 k-mesh, bands at 7 k-points, spin-polarised): 34 to 46 s each on 16 vCPUs (AMD EPYC).", "PBEsol+U single point, 6 runs (12 atoms, 3×3×3 k-mesh, spin-polarised): 5 to 6 s each on 4 vCPUs, summing to 32 s.", "PBEsol+U search for the lowest filling of the orbitals (12 atoms, 3×3×3 k-mesh, spin-polarised, light settings): 23 s on 4 vCPUs (Intel Xeon).", "Together these used 25 vCPU-minutes."]}}